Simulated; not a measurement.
{"formula": "Hf2NiSi2", "space_group": "C2/m", "property": "plasma frequency and Fermi velocity", "method": {"name": "r²SCAN", "program": "The DFT code and BoltzTraP2 26.3.1", "known_error": "In our tests on 28 metals, its plasma frequencies missed the measured ones by 13% in the median and were mostly too high, most of all in the magnets Fe and FeSn, at 1.7 and 2.6 times the measured."}, "notes": ["BoltzTraP2 interpolated the bands from 7866 irreducible k-points. The sums over the Fermi surface are at 300 K, without spin–orbit coupling. The plasma frequency is Drude's, unscreened. All electrons are taken to have one mean free path λ, which isn't calculated. Correlations that make electrons heavier are left out."], "values": {"plasma_frequency_eV": 3.02, "rms_fermi_velocity_1e5_m_per_s": 3.06, "resistivity_times_mean_free_path_1e-16_ohm_m2": 19.4, "lowest_plasma_frequency_eV": 2.72, "highest_plasma_frequency_eV": 3.29, "resistivity_times_mean_free_path_along_best_axis_1e-16_ohm_m2": 17.5, "resistivity_times_mean_free_path_along_worst_axis_1e-16_ohm_m2": 23.4}, "structure": {"cell": {"a": 9.665, "b": 3.855, "c": 9.386, "beta": 117.85}, "sites": [["Hf", "4i", 0.0028, 0, 0.1761], ["Hf", "4i", 0.1894, 0, 0.6026], ["Ni", "4i", 0.2811, 0, 0.1478], ["Si", "4i", 0.3542, 0, 0.9358], ["Si", "4i", 0.4809, 0, 0.6184]], "relaxed_in": "r²SCAN", "starting_structure": "a calculated one, made by putting other elements into a structure from the Materials Project or the Crystallography Open Database and relaxing it with the learned potential PET-OMat"}, "ground_state": {"method": "r²SCAN", "program": "dft", "energy_above_hull_meV_per_atom": 0, "magnetic_order": "none"}, "notes_on_the_results": {"notes": ["The plasma frequency is 3.29 eV at 4° from [10−1], 3.02 along b and 2.72 at 6° from [101], with a root mean square of 3.02. On their own k-mesh, these sums have 0.57 states per eV and atom at the Fermi level.", "The resistivity times λ is 17.5 × 10⁻¹⁶ Ω m² at 6° from [10−1], 18.3 along b and 23.4 at 4° from [101], with a harmonic mean of 19.4."]}, "run_times": {"this_property": ["r²SCAN single point with band energies, 14 runs (10 atoms, 300 k-points): from 14 s (bands at 134 k-points) to 46 s (bands at 1,573 k-points) on 16 vCPUs (AMD EPYC), summing to 7.3 min.", "BoltzTraP2, band interpolation and Boltzmann transport, 4 runs (10 atoms, 6 bands): from 3 s (134 irreducible k-points) to 41 s (2,683 irreducible k-points) on 4 vCPUs (AMD EPYC), summing to 54 s.", "BoltzTraP2, band interpolation and Boltzmann transport (10 atoms, 6 bands, 7,866 irreducible k-points): 2.6 min on 32 vCPUs (AMD EPYC).", "Together these used 3.4 vCPU-hours."]}}